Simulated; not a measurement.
{"formula": "ScNi", "space_group": "Pm-3m", "property": "core-level shift in X-ray photoemission", "of": {"line": "Ni 2p", "reference": "NiAl, in space group 221"}, "method": {"name": "r²SCAN without spin–orbit coupling, with a core electron lifted to the Fermi level on one atom in a supercell of 32 atoms, and the valence electrons relaxed (ΔSCF). Our own script subtracts the reference crystal's result", "program": "VASP 6.6.1", "known_error": "In our tests on 43 lines of metals it missed the measured shifts by 0.3 eV on average, and Pd's and Pt's in intermetallics were about 0.6 too high."}, "notes": ["A positive shift is a higher binding energy than the reference's. The initial-state part is from the level's depth in the ground state, and the screening part is positive where the hole is screened less well than in the reference. Satellites, vibrations and surfaces are left out.", "The level's depth is from the crystal's own cell, and the screening part from two runs of the supercell with the same settings, with the hole and without. There the hole's atom is a species of its own, and the others may have softer PAW files.", "The reference was calculated at its measured structure."], "structure": {"cell": {"a": 3.146}, "sites": [["Sc", "1a", 0, 0, 0], ["Ni", "1b", 0.5, 0.5, 0.5]], "relaxed_in": "r²SCAN", "starting_structure": "a measured one from the Crystallography Open Database"}, "values": {"binding_energy_from_the_fermi_level_eV": 852.47, "binding_energy_shift_eV": -0.33, "initial_state_part_eV": -0.07, "screening_part_eV": -0.26, "counted_from": "the Fermi level", "reference_counted_from": "the Fermi level"}, "ground_state": {"method": "r²SCAN", "program": "our DFT code", "energy_above_hull_meV_per_atom": 0, "magnetic_order": "none"}, "run_times": {"this_property": ["VASP, r²SCAN ground state with its core levels, 2 runs (2 atoms): 33 s (8,788 k-points) and 43 s (6,912 k-points) on 16 vCPUs.", "VASP, r²SCAN ΔSCF core-level binding energy from a ground state and a core-hole run, 2 runs (32 atoms, 4×4×4 k-mesh): 3.7 to 6.8 min each on 16 vCPUs.", "Together these used 3.1 vCPU-hours.", "Its runs, timed or not, include those on its reference."]}}